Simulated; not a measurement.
{"formula": "CaLa2Se4", "space_group": "I-42d", "property": "refractive index and optical absorption", "method": {"name": "r²SCAN+rVV10 by independent particles, moved to HSE06's gap, without excitons, local fields, phonons or spin–orbit coupling", "program": "dft", "known_error": "In our tests on 54 crystals with direct gaps over 1.2 eV, it missed the refractive index measured below the gap by 3% on average, while Abbe numbers were about a quarter too high, and absorption near the edge was often only half the measured."}, "notes": ["r²SCAN+rVV10 misplaces the f levels of La, so the transitions from or to them are unreliable.", "The onsets share the error of HSE06's gap. In our tests on 150 semiconductors to which it gave 1 to 4 eV, HSE06 missed the measured gap by 0.3 eV on average, and was up to about 1 eV too narrow in ionic ones.", "The remaining notes are on the crystal's structure and ground state.", "The gap in r²SCAN+rVV10 is typically 20 to 30% too narrow, by our tests."], "caution": "Some of these results are doubtful; see the notes after them.", "structure": {"cell": {"a": 8.986, "c": 9.066}, "sites": [["Ca", "4a", 0, 0, 0], ["La", "8d", 0.3713, 0.25, 0.125], ["Se", "16e", 0.073, 0.18, 0.3025]], "relaxed_in": "r²SCAN+rVV10", "starting_structure": "a calculated one, made by putting other elements into a structure from the Materials Project or the Crystallography Open Database and relaxing it with the learned potential PET-OMat"}, "values": {"refractive_index_at_long_wavelengths": 2.72, "electronic_permittivity": 7.42, "refractive_index_at_589_nm": 2.97, "refractive_index_at_589_nm_by_polarisation": {"across c": 2.96, "along c": 2.99}, "birefringence_at_long_wavelengths": 0.029, "birefringence_at_589_nm": 0.034, "abbe_number": null, "onset_of_direct_absorption_at_1_per_μm_eV": 2.8, "onset_above_band_gap_eV": 0.23, "onset_of_direct_absorption_at_10_per_μm_eV": 3.14, "direct_absorption_at_589_nm_per_μm": 0, "efficiency_of_an_ideal_solar_cell_0.5_μm_thick_by_direct_absorption_percent": 7.0}, "ground_state": {"method": "r²SCAN+rVV10", "program": "dft", "energy_above_hull_meV_per_atom": 6, "magnetic_order": "none"}, "notes_on_the_results": {"notes": ["Every transition is moved up by 0.40 eV, which makes the least direct gap 2.60 eV, as in HSE06. The band gap in HSE06 is 2.57 eV, and without phonons nothing is absorbed between the two.", "The transition across r²SCAN+rVV10's least direct gap, at Γ, is weak: its Kane energy 2|p|²/m is 0.18 eV, as a mean over polarisations (0.26 across c and 0.00 along c). That is summed over the 2 transitions within about 0.03 eV of the lowest. The first transition at that point whose mean Kane energy is 1 eV or more lies 0.83 eV higher.", "Up to 10 eV, the mean ε₂, smoothed, has peaks of 12 at 4.5 eV and 11 at 5.7 eV.", "The mean index rises by 0.2504 from 656 to 486 nm, for an Abbe number of 7.9, which doesn't count, since the crystal absorbs at or near those wavelengths.", "Sunlight (AM1.5G) offers 5.3 mA/cm² above the band gap of 2.57 eV, of which a film 500 nm thick on a mirror, with no reflection at its front, absorbs 3.4. With only the radiative loss of a perfect absorber with that gap, a film's efficiency would be 7.0%.", "Spin–orbit coupling, which is left out, narrows the least direct gap by 0.17 eV, and may move the onsets by as much."]}, "run_times": {"this_property": ["HSE06 single point with band energies (14 atoms, 3×3×3 k-mesh, bands at 3 k-points): 53 s on 16 vCPUs (AMD EPYC).", "r²SCAN+rVV10 single point with independent-particle optics, 2 runs (14 atoms, 75 k-points): 59 s (1 k-point for the optics, 84 empty bands) and 15 min (125 empty bands) on 4 vCPUs (AMD EPYC).", "Together these used 78 vCPU-minutes."]}}